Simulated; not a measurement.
{"formula": "Ba2Au2Sn", "space_group": "C2/c", "property": "Mössbauer parameters", "of": {"nucleus": "197Au"}, "method": {"name": "r²SCAN", "program": "dft", "known_error": "Those of linear gold(I) were 11 to 38% too small, and those of square-planar gold(III) up to 1.9 mm/s off, most of all where the measured one is near zero."}, "notes": ["Spin–orbit coupling is left out, which can move the gradients at and beside Au and Sn. In our tests it moved some heavy elements' by next to nothing, and Bi's in Bi₂Se₃ by over half.", "The line was fitted to shifts from −1.47 to +2.45 mm/s, so one outside that range may be further off."], "values": {"sites": {"Au": {"isomer_shift_mm_per_s": null, "quadrupole_splitting_mm_per_s": 4.78, "Vzz_1e21_V_per_m2": 43.6, "asymmetry": 0.46, "Vzz_axis": "at 90° to its shortest bond (to Au)"}}}, "structure": {"cell": {"a": 11.145, "b": 6.258, "c": 9.025, "beta": 105.9}, "sites": [["Ba", "8f", 0.1493, 0.1469, 0.1489], ["Au", "8f", 0.1387, 0.3693, 0.4876], ["Sn", "4e", 0, 0.6572, 0.25]], "relaxed_in": "r²SCAN", "starting_structure": "a calculated one from the Alexandria database"}, "ground_state": {"method": "r²SCAN", "program": "dft", "energy_above_hull_meV_per_atom": 38, "magnetic_order": "none"}, "notes_on_the_results": {"notes": ["The parameters are for atoms at rest. Velocities are for the γ ray of 77.3 keV. The splitting has the sign of eQVzz, for the ground level's tabulated quadrupole moment Q of +547 mb (Stone, IAEA, INDC(NDS)-0833, 2021).", "At Au the isomer shift comes out as +5.01 mm/s.", "By Löwdin's projections in the DFT code, Au's d orbitals hold 9.70 electrons, and dxy + dx²−y² − (dxz + dyz)/2 − dz² is +0.01, with z along the axis of Vzz. These counts move charge from anions to cations, so they compare only between sites with like neighbours, and to about 0.03 electron. A positive imbalance makes Vzz more positive, but uneven p orbitals, which aren't counted, often outweigh it.", "The isomer shift is against a source in Pt, from the density at the nucleus by a straight line that is fitted to the measured shifts of 12 sites. It misses those by nearly a fifth of their range, so the shift isn't given as a value.", "The remaining notes are on the crystal's structure and ground state.", "Another structure of this formula, one from Alexandria in space group Immm, lies 9 meV per atom below the crystal."]}, "run_times": {"this_property": ["r²SCAN single point with electric field gradients (10 atoms, 1,352 k-points): 94 s on 16 vCPUs (Intel Xeon).", "r²SCAN single point with electric field gradients on a coarser k-mesh as a check (10 atoms, 600 k-points): 2.6 min on 4 vCPUs (Intel Xeon).", "r²SCAN single point (10 atoms, 300 k-points): 19 s on 16 vCPUs (AMD EPYC).", "Together these used 41 vCPU-minutes."]}}